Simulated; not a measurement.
{"formula": "FrAsP2O8", "space_group": "P-3", "property": "relaxed structure and formation energy", "method": {"name": "r²SCAN", "program": "dft", "known_error": "On oxides and halides in our tests, it missed measured formation enthalpies by 0.07 eV per atom and volumes by 1% on average."}, "notes": ["A learned potential took the relaxation's first steps, and DFT finished it. No distortion of lower symmetry was looked for, except any that an order of spins or orbitals brings, so the crystal may be unstable against one.", "The values with spin–orbit coupling rest on a further run, with no atom moved. All the others leave it out.", "The hull is built from a list of measured and predicted phases of these elements, in the same method. Most of those were relaxed by a learned potential and then loosely by DFT, which in a few left the potential's cell as it was.", "A label such as O1 counts that element's sites, in the structure's order.", "Our list of phases has no other structure of this formula, so none was compared.", "Nearly all the compounds of Fr from which the hull is built are copies of like elements' compounds, so a missing competing phase is likelier than usual.", "Francium has no stable isotope, so this crystal is radioactive.", "The gap in r²SCAN is typically 20 to 30% too narrow, by our tests."], "structure": {"cell": {"a": 4.673, "c": 9.487}, "sites": [["Fr", "1a", 0, 0, 0], ["As", "1b", 0, 0, 0.5], ["P", "2d", "1/3", "2/3", 0.3283], ["O", "2d", "1/3", "2/3", 0.1723], ["O", "6g", 0.0457, 0.3341, 0.3871]], "relaxed_in": "r²SCAN", "before_relaxation": {"source": "a guess, made by putting other elements into another crystal's structure, with its cell estimated from like compounds, by learned potentials and a fit to DFT's volumes", "space_group": "P-3", "cell": {"a": 4.71, "c": 9.224}, "sites": [["Fr", "1a", 0, 0, 0], ["As", "1b", 0, 0, 0.5], ["P", "2d", "1/3", "2/3", 0.3226], ["O", "2d", "1/3", "2/3", 0.1616], ["O", "6g", 0.0461, 0.3341, 0.3831]]}}, "values": {"formation_energy_eV_per_atom": -2.046, "energy_above_hull_meV_per_atom": 0, "band_gap_eV": 4.19, "gap_is_direct": false, "least_direct_gap_eV": 4.31, "density_g_per_cm3": 4.52, "volume_Å3_per_atom": 14.95, "magnetic_order": "none", "formation_energy_with_spin_orbit_eV_per_atom": -2.045, "band_gap_with_spin_orbit_eV": 4.14, "least_direct_gap_with_spin_orbit_eV": 4.28, "dimensions_of_bonding": 3, "is_polar": false, "nearest_neighbours_Å": {"P–O": 1.48, "As–O": 1.82, "Fr–O": 3.15}, "neighbours": {"Fr": "6 O at 3.15 Å [FrO₆ octahedron, angles 84 to 96°; 6 more O at 3.95 Å]", "As": "6 O at 1.82 Å [AsO₆ octahedron]", "P": "4 O (1 at 1.48 and 3 at 1.56 Å)", "O1": "1 P at 1.48 Å and 3 Fr at 3.15 Å", "O2": "1 P at 1.56 Å and 1 As at 1.82 Å (P–O–As 138°)"}, "lowest_mixture_of_other_formulas": [{"formula": "AsPO5", "space_group": "P2_12_12_1", "share_of_atoms": 0.583, "formation_energy_eV_per_atom": -1.743, "structure_is_from": "the Materials Project"}, {"formula": "FrPO3", "space_group": "P2_1/c", "share_of_atoms": 0.417, "formation_energy_eV_per_atom": -2.415, "structure_is_by_analogy": true}], "energy_above_that_mixture_meV_per_atom": -22}, "notes_on_the_results": {"notes": ["Through its 6 O, As shares corners with 6 P. Through its 4 O, P shares corners with 3 As. That count leaves out Fr.", "The formation energy is relative to bcc Fr (a calculated form, as the solid has never been made), black As (not its usual form), black P (measured enthalpies usually start from red P or else from white P, which lies higher) and O₂ molecules.", "The relaxed crystal is itself among the listed phases, one built by analogy with a form of CsAsP₂O₈.", "No moments survive from a start with parallel spins.", "The band gap is indirect, from A to Γ. The least direct gap lies at a point near k = (0, 0, 0.2). Here k is in the reciprocal axes of the conventional cell."]}, "run_times": {"relaxation_and_ground_state": ["The learned potential PET-MAD, first guess at the structure, which DFT may not use (12 atoms): 13 s on 4 vCPUs (AMD EPYC).", "r²SCAN single point, 3 runs (12 atoms): from 9 s (48 k-points) to 32 s (75 k-points, spin-polarised) on 4 vCPUs (Intel Xeon), summing to 66 s.", "r²SCAN relaxation (12 atoms, 75 k-points, 6 steps): 48 s on 4 vCPUs (Intel Xeon).", "r²SCAN single point with band energies (12 atoms, 75 k-points, bands at 96 k-points): 9 s on 16 vCPUs (Intel Xeon).", "r²SCAN single point with band energies, 2 runs (12 atoms, 75 k-points): 11 s (bands at 9 k-points) and 15 s (bands at 26 k-points) on 4 vCPUs (Intel Xeon).", "r²SCAN+SOC single point with band energies (12 atoms, 48 k-points, bands at 11 k-points): 26 s on 16 vCPUs (Intel Xeon).", "Together these used 20 vCPU-minutes."]}}